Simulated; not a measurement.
{"formula": "Zr2RuAl3", "space_group": "P6_3/mmc", "property": "surface energy and work function", "of": {"face": "(0 0 0 1)", "terminations": ["3 Al, with Zr at 1.64 Å beneath it as cut", "Zr, with Ru at 0.48 Å beneath it as cut"]}, "method": {"name": "r²SCAN on a slab", "program": "dft", "known_error": "In our r²SCAN tests on four faces of Fe and Ni, work functions were 0.25 to 1.0 eV too low, and Fe's mean surface energy matched measurement; other magnets' are untested."}, "notes": ["The slab was started in the crystal's magnetic order, and no other was tried at the face.", "The surface stress is rough: in our test on one face of a metal, it went from 0.8 to 1.9 N/m with the mesh and the thickness.", "The cut breaks 37.1 Zr–Al (3.02 to 3.11 Å), 12.4 Ru–Al (2.61 Å) and 4.1 Zr–Zr (3.28 Å) bonds per nm², for the two new faces together.", "The slab's two sides differ, so its energy and stress are their means, and any pair of numbers is in the order of the terminations.", "The slab is bare and stoichiometric. A learned potential (PET-OMat) chose its cut and starting positions, from which r²SCAN relaxed it, with its middle held. A reconstruction may have been missed, and no other thickness was tried."], "caution": "The crystal's structure or ground state is in some doubt; see the notes after the results.", "structure": {"cell": {"a": 5.289, "c": 8.471}, "sites": [["Zr", "4f", "1/3", "2/3", 0.0565], ["Ru", "2a", 0, 0, 0], ["Al", "6h", 0.8341, 0.6682, 0.25]], "relaxed_in": "r²SCAN", "starting_structure": "a calculated one, made by putting other elements into a structure from the Materials Project or the Crystallography Open Database and relaxing it with the learned potential PET-OMat", "slab": {"atoms": 24, "thickness_A": 16.9, "surface_cell": {"a": 5.29, "b": 5.29, "gamma": 120.0}}}, "values": {"mean_surface_energy_J_per_m2": 2.17, "work_function_eV": [4.67, 3.96], "mean_tensile_surface_stress_averaged_over_directions_N_per_m": 2.9, "outer_atoms_move_out_from_slab_middle_A": [{"Al": -0.06}, {"Zr": -0.08}]}, "ground_state": {"method": "r²SCAN", "program": "dft", "energy_above_hull_meV_per_atom": 3, "magnetic_order": "ferromagnetic"}, "notes_on_the_results": {"notes": ["The remaining notes are on the crystal's structure and ground state.", "DFT often gives a metal weak moments that the real one lacks, so this one's may not be real."]}, "run_times": {"this_property": ["The learned potential PET-OMat, first guess at the structure, which DFT may not use (12 atoms): 12 s on 4 vCPUs (AMD EPYC).", "The learned potential PET-OMat, screening and relaxations of candidate slabs, 3 runs (at most 96 atoms): from 41 s (1 face) to 3.0 min (12 faces) on 16 vCPUs (AMD EPYC), summing to 5.0 min.", "r²SCAN relaxation in a fixed cell (36 atoms, 35 k-points, spin-polarised, cell with vacuum, 5 steps): 6 s on one H100 GPU.", "r²SCAN relaxation in a fixed cell, 5 runs (spin-polarised, cell with vacuum): from 75 s (24 atoms, 49 k-points, 8 steps) to 6.0 min (72 atoms, 16 k-points, 5 steps) on 16 vCPUs (AMD EPYC), summing to 16 min.", "r²SCAN single point, 2 runs (spin-polarised): 3.0 min (36 atoms, 77 k-points, cell with vacuum) and 5.6 min (12 atoms, 1,155 k-points) on 4 vCPUs.", "r²SCAN single point, 7 runs (spin-polarised): from 15 s (12 atoms, 968 k-points) to 5.4 min (72 atoms, 36 k-points, cell with vacuum) on 16 vCPUs, summing to 18 min.", "Together these used 11 vCPU-hours and 6 s of an H100.", "These runs were for 5 cuts of its faces together."]}}